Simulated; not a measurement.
{"formula": "Y3Cu4Zn4", "space_group": "Immm", "property": "Bader charges", "method": {"name": "r²SCAN, with Bader's analysis of the density", "program": "our DFT code", "known_error": "In our tests on over 100 crystals, our DFT code's and VASP's mean charges of an element differed by 0.01 e in the median, and by about 0.3 e at most, in perchlorates, where our DFT code's match a calculation with all the electrons."}, "notes": ["Sites are numbered by element in the order of the structure's list, and are given only where an element's atoms differ by 0.05 e or more.", "A Bader charge is not an oxidation state: in a salt it's usually smaller, and in an alloy it also counts how the atoms share the space.", "Our own script averages the atoms' charges, and gives any maximum of the density on a bond between two like atoms of a non-metal or metalloid to those atoms.", "Electrons between the atoms, as in an electride, count as an atom's unless the density has a maximum there."], "structure": {"cell": {"a": 4.054, "b": 6.997, "c": 13.712}, "sites": [["Y", "2a", 0, 0, 0], ["Y", "4j", 0.5, 0, 0.3722], ["Cu", "4h", 0, 0.1803, 0.5], ["Cu", "4i", 0, 0, 0.2183], ["Zn", "8l", 0, 0.3113, 0.3296]], "relaxed_in": "r²SCAN", "starting_structure": "a calculated one from the Alexandria database"}, "values": {"mean_charges_e": {"Y": 1.65, "Cu": -0.9, "Zn": -0.33}, "charges_of_unlike_sites_e": {"Y1": 1.68, "Y2": 1.63, "Cu1": -1.12, "Cu2": -0.69}, "mean_basin_volumes_Å3": {"Y": 16.0, "Cu": 19.2, "Zn": 17.4}}, "ground_state": {"method": "r²SCAN", "program": "our DFT code", "energy_above_hull_meV_per_atom": 50, "magnetic_order": "none"}, "run_times": {"this_property": ["Our DFT code, r²SCAN single point with Bader charges (11 atoms, 480 k-points): 83 s on 4 vCPUs (Intel Xeon)."]}}